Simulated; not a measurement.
{"formula": "CaPtTeO6", "space_group": "P312", "property": "large polarons", "method": {"name": "r²SCAN, by Fröhlich's model and Feynman's solution of it, from the band masses, the Born charges and the vibrations at Γ", "program": "dft", "known_error": "In our tests on six simple semiconductors and halides, the electrons' coupling lay within 20% of the value that follows from measurements in five (listed by Devreese, arXiv:cond-mat/0004497) and was half of it in CuCl (whose measured phonon we took from memory), and holes, edges of d or f bands and compounds of Pb, Bi or Po weren't tested."}, "notes": ["Spin–orbit coupling is left out. Where an edge is made of the levels of Pt or Te, other than s levels, it can change that carrier's mass severalfold, and the other values change with the mass.", "Masses are in electron masses, at the polar phonons' energy from each band edge, and α is the Fröhlich coupling. The model leaves out short-range forces, which can trap a carrier whatever its α.", "Here k is in the reciprocal vectors of the cell that is given.", "The remaining notes are on the crystal's structure and ground state.", "In our tests on compounds of Rh, Ir, Pd, Pt or Au with oxygen or a halogen, the gap in r²SCAN was typically 30 to 50% narrower than HSE06's, which may itself be too wide."], "caution": "Some of these results are doubtful; see the notes after them.", "values": {"electron_frohlich_coupling": 3.32, "electron_polaron_binding_meV": 200, "electron_polaron_mass_m_e": 6.0, "hole_frohlich_coupling": 3.26, "hole_polaron_binding_meV": 198, "hole_polaron_mass_m_e": 6.9, "mean_longitudinal_polar_phonon_meV": 58}, "structure": {"cell": {"a": 5.204, "c": 5.017}, "sites": [["Ca", "1a", 0, 0, 0], ["Pt", "1d", "1/3", "2/3", 0.5], ["Te", "1f", "2/3", "1/3", 0.5], ["O", "6l", 0.3677, 0.0099, 0.7133]], "relaxed_in": "r²SCAN", "starting_structure": "a calculated one, made by putting other elements into a structure from the Materials Project or the Crystallography Open Database and relaxing it with the learned potential PET-OMat"}, "ground_state": {"method": "r²SCAN", "program": "dft", "energy_above_hull_meV_per_atom": 0, "magnetic_order": "none"}, "notes_on_the_results": {"notes": ["ε∞ is 4.25 and ε₀ is 8.95, and 1/ε∞ − 1/ε₀, as a mean over directions, is 0.126. The longitudinal polar modes that screen most lie between 27 and 86 meV. One mean stands for them only roughly.", "Electrons, at a point near k = (0.66, −0.32, 0.28): the conductivity mass is 2.9, and α uses ⟨√m⟩² = 2.7. Summed over the polar modes, α is 3.32, and with a mean phonon of 57 meV the length √(ħ/2mω) is 5.0 Å. The polaron is bound by 200 meV, and its mass is 6.0. So heavy a carrier, with so short a length, may really be a small polaron, which this model doesn't describe.", "Holes, at M: the conductivity mass is 3.4, and α uses ⟨√m⟩² = 2.7. Summed over the polar modes, α is 3.26, and with a mean phonon of 58 meV the length √(ħ/2mω) is 4.9 Å. The polaron is bound by 198 meV, and its mass is 6.9. So heavy a carrier, with so short a length, may really be a small polaron, which this model doesn't describe. Another valley at a point near k = (0.38, 0.25, 0.36), 0.05 eV further from the gap, is left out.", "Each band within 0.12 eV of an edge is calculated out to 0.4 Å⁻¹ from it, and interpolated smoothly between the calculated directions. The conductivity mass is from the carriers' mean squared speed in those bands, by Boltzmann's weights. Their kT is set to two fifths of the phonons' energy, so that a parabolic band's current would be carried at that energy.", "For the coupling and the range of masses, a band is taken as a parabola in each direction, which understates α and the polaron's mass where it flattens further out. Where it doesn't reach the phonons' energy, the parabola is fitted where it comes nearest to that, and is rough. In the coupling, a split-off band counts by its Boltzmann factor at 300 K, or is left out if it's over 0.04 eV away and flat in some direction. A polaron's mass is the conductivity mass times the factor that Feynman's whole solution gives for the ellipsoid that best fits its band."]}, "run_times": {"this_property": ["r²SCAN DFPT Γ-point phonons, permittivity and Born charges with their ground state (9 atoms, 150 k-points, further k-points of its own for the field's response): 20 s on 16 vCPUs (AMD EPYC).", "r²SCAN single point with band energies, 6 runs (9 atoms, 96 k-points): from 6 s (bands at 12 k-points) to 29 s (bands at 197 k-points) on 4 vCPUs (AMD EPYC), summing to 79 s.", "Together these used 11 vCPU-minutes."]}}